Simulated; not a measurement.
{"series": "Loss of OH from B(OH)ₙF₃₋ₙ as a radical, in the gas", "what_changes": "the number of OH ligands, n", "about": "These values are gathered from the members' own records, and the series may have further members that aren't given here. A pair of members is compared in the methods that have both. The methods disagree on it if two put it in opposite orders, each by more than any stated margin, and it's otherwise too close to tell if one is within that margin. Signs are counted likewise. A percentage is null where the mean size is within the margin. Agreement between methods doesn't show that they're right.", "quantities": [{"quantity": "the reaction's enthalpy at 298 K, in kJ/mol", "methods_and_checks": ["Single points, in Gaussian bases, on PBE0-D3(BJ) structures, with shared vibrational and spin–orbit terms. CCSD(T) is in a triple-zeta basis, with MP2's correction to quadruple zeta. A member may never have been made. The check that follows covers only the members that are marked as within it. On 36 measured main-group bond enthalpies (nearly all to H, halogens or alkyls, and none of them to Ga or In), ωB97M-V is off by a mean of 10 kJ/mol (3.1%), and passes the marks that were set beforehand."], "members": [{"member": "BF2(OH)", "ωB97M-V": 632.6, "PBE0-D3(BJ)": 612.1, "r²SCAN-D4": 604.8, "ωB97M(2)": 628.7, "CCSD(T)": 628.1}, {"member": "BF(OH)2", "ωB97M-V": 622.9, "PBE0-D3(BJ)": 602.2, "r²SCAN-D4": 594.6, "ωB97M(2)": 620.0, "CCSD(T)": 618.5}, {"member": "B(OH)3", "ωB97M-V": 617.7, "PBE0-D3(BJ)": 596.8, "r²SCAN-D4": 589.1, "ωB97M(2)": 615.5, "CCSD(T)": 613.5}], "agreement": {"margin": 4.0, "all methods": {"on_each_member's_sign": {"agree": 3, "disagree": 0}, "on_each_pair's_order": {"agree": 3, "disagree": 0}}, "PBE0-D3(BJ) against ωB97M-V": {"on_each_member's_sign": {"agree": 3, "disagree": 0}, "on_each_pair's_order": {"agree": 3, "disagree": 0}, "mean_difference": -20.7, "mean_absolute_difference_as_percent_of_the_mean_size": 3.3, "mean_absolute_difference_in_changes_between_members_as_percent_of_their_mean_size": 2.7}, "r²SCAN-D4 against ωB97M-V": {"on_each_member's_sign": {"agree": 3, "disagree": 0}, "on_each_pair's_order": {"agree": 3, "disagree": 0}, "mean_difference": -28.2, "mean_absolute_difference_as_percent_of_the_mean_size": 4.5, "mean_absolute_difference_in_changes_between_members_as_percent_of_their_mean_size": 5.4}, "ωB97M(2) against ωB97M-V": {"on_each_member's_sign": {"agree": 3, "disagree": 0}, "on_each_pair's_order": {"agree": 3, "disagree": 0}, "mean_difference": -3.0, "mean_absolute_difference_as_percent_of_the_mean_size": 0.5, "mean_absolute_difference_in_changes_between_members_as_percent_of_their_mean_size": 11.4}, "CCSD(T) against ωB97M-V": {"on_each_member's_sign": {"agree": 3, "disagree": 0}, "on_each_pair's_order": {"agree": 3, "disagree": 0}, "mean_difference": -4.37, "mean_absolute_difference_as_percent_of_the_mean_size": 0.7, "mean_absolute_difference_in_changes_between_members_as_percent_of_their_mean_size": 2.0}}}, {"quantity": "the length of the bond that breaks, in Å", "methods_and_checks": ["Relaxed in PBE0-D3(BJ), in the DFT code. On 33 measured gas-phase bond lengths, PBE0-D3(BJ) is off by a mean of 0.009 Å (0.5%), and passes the marks that were set beforehand."], "members": [{"member": "BF2(OH)", "PBE0-D3(BJ)": 1.346}, {"member": "BF(OH)2", "PBE0-D3(BJ)": 1.361}, {"member": "B(OH)3", "PBE0-D3(BJ)": 1.366}]}]}